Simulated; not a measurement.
{"material": "amorphous Si₈₈Al₁₂ oxynitride with 69% N", "family": "silicate glasses and oxynitrides", "design": {"base": "Si", "second": "Al", "second_percent": 12, "third": null, "third_percent": 0, "fourth": null, "fourth_percent": 0, "nitrogen": 69}, "nominal_atomic_percent": {"Al": 4.91, "N": 40.75, "O": 18.31, "Si": 36.03}, "method": "One cell of this glass, which learned potentials quenched from the melt and DFT then relaxed. One cell's values scatter about the glass's. Springs kept the hot anions from pairing. So fast a quench leaves more disorder than a real glass has, and the composition may really crystallise or unmix. VASP then calculated the cells in r²SCAN+rVV10 at one k-point, without spin. A cell counts as relaxed if no force is over 0.15 eV/Å. A learned potential proposes how the ions follow a strain or a field, and directions in which it slides are pinned. That can leave one cell's modulus a fifth too high. The moduli are Voigt's averages, an upper bound. Neighbours are counted within 1.32 times the cation's usual distance to its three nearest anions, and their means are over the cations. The mean bond length averages each kind of bond's median. The formation energy is from the elements' crystals and molecules, whose runs had their own cutoff and k-meshes, with no correction. The electrons' responses are plain r²SCAN's. The spectrum is of independent electrons on a finer mesh, with the empty bands raised by HSE06's shift. Tauc's line is fitted where α is 30,000 to 200,000 per cm, and no gap is given where it ends well below the cells' lowest transitions. The index is at 633 nm, from ε∞ in a finite field, with that spectrum's dispersion.", "check_against_measurements": {"summary": "Against measurements on dense films and bulk glasses of oxides and oxynitrides, this method's mean error, and its root-mean-square error in a change, were: density 1% low and 5% (45 cases); Young's modulus 18% low and 21% (29 cases); index 1% high and 3% (34 cases); dielectric constant κ 3% low and 37% (76 cases); Tauc gap 13% low and 23% (31 cases, and 1 with no value). Over amorphous materials of all sorts, they were 1% high and 2% for 50 bond lengths, and 1% high and 13% for 53 coordination numbers. No formation energy or thermal conductivity was compared.", "properties": {"density": {"bar": "met", "least_change_taken_as_resolved": "12%"}, "Young's modulus": {"bar": "missed, with an error in a change of 21% (23% among films), against a bar of 11% and 64% for predicting no change", "least_change_taken_as_resolved": "26%"}, "refractive index": {"bar": "missed, with an error in a change of 4.1% among films, against a bar of 3.5% and 19% for predicting no change", "least_change_taken_as_resolved": "7%"}, "dielectric constant κ": {"bar": "missed, with an error in a change of 37% (45% among films), against a bar of 15% and 90% for predicting no change", "least_change_taken_as_resolved": "45%"}, "Tauc gap": {"bar": "missed, with an error in a change of 23%, against a bar of 9% and 39% for predicting no change", "least_change_taken_as_resolved": "26%"}, "mean bond length": {"bar": "missed, with an error in a change of 2.7% among films, against a bar of 2% and 22% for predicting no change", "least_change_taken_as_resolved": "4%"}, "mean coordination number": {"bar": "missed, with an error in a change of 13% (15% among films), against a bar of 10% and 69% for predicting no change", "least_change_taken_as_resolved": "17%"}}}, "atoms_in_the_cell": {"Al": 5, "N": 39, "O": 19, "Si": 35}, "density_g_per_cm3": 2.993, "youngs_modulus_gpa": 220.009, "mean_coordination": 4.15, "mean_bond_length_angstrom": 1.74, "formation_energy_ev_per_atom": -1.626, "static_dielectric_constant": 8.018, "refractive_index": 1.899, "tauc_gap_ev": 5.086, "bulk_modulus_gpa": 139.73, "shear_modulus_gpa": 88.887, "electronic_dielectric_constant": 3.523, "hse06_gap_between_levels_at_gamma_ev": 4.26, "failures": [], "structure_from_the_learned_potential": {"cubic_cell_side_angstrom": 10.318, "positions_angstrom": {"Al": [[5.414, 6.167, 2.124], [6.713, 7.206, 10.135], [9.228, 5.196, 6.189], [2.3, 4.092, 1.113], [9.905, 0.976, 0.167]], "N": [[8.399, 7.535, 9.227], [2.672, 9.19, 3.935], [6.918, 5.532, 9.152], [3.881, 10.225, 1.528], [3.003, 6.448, 4.32], [0.379, 7.621, 4.356], [3.174, 8.242, 10.109], [8.07, 4.057, 5.381], [8.221, 3.687, 1.319], [10.314, 2.812, 3.56], [1.27, 5.132, 2.342], [0.689, 8.727, 8.701], [4.434, 1.588, 6.758], [4.525, 7.734, 2.361], [3.753, 3.432, 3.891], [6.121, 2.445, 2.601], [0.228, 0.303, 3.916], [2.077, 2.104, 5.377], [10.006, 2.67, 6.567], [9.09, 5.639, 3.227], [9.62, 2.568, 9.404], [9.595, 5.431, 0.343], [8.051, 1.508, 4.442], [7.398, 1.803, 7.056], [1.92, 6.839, 6.846], [3.69, 2.582, 0.924], [2.201, 5.608, 0.029], [1.602, 3.95, 7.663], [1.327, 0.239, 0.297], [6.453, 1.509, 0.131], [6.044, 10.166, 8.237], [5.597, 5.413, 4.224], [3.843, 0.976, 9.351], [9.441, 4.985, 7.953], [0.652, 7.868, 1.112], [6.092, 8.889, 0.319], [4.051, 5.687, 8.418], [8.753, 1.171, 1.704], [0.677, 4.908, 5.161]], "O": [[6.8, 9.773, 5.704], [8.638, 6.737, 5.75], [5.153, 8.217, 4.778], [3.266, 9.343, 7.484], [8.558, 10.105, 9.743], [1.107, 9.376, 6.127], [7.83, 8.11, 3.77], [5.36, 3.201, 8.753], [4.558, 4.683, 1.789], [5.016, 6.558, 0.261], [5.853, 2.688, 5.149], [3.448, 4.615, 6.085], [2.338, 1.382, 2.827], [5.916, 4.258, 6.839], [0.87, 3.045, 0.909], [4.426, 0.943, 4.192], [7.121, 6.346, 1.51], [8.715, 9.609, 7.34], [6.377, 10.172, 3.291]], "Si": [[4.59, 3.197, 2.401], [6.376, 1.384, 3.928], [9.025, 7.096, 4.23], [1.189, 3.367, 6.095], [1.463, 8.797, 0.009], [0.167, 4.553, 3.469], [9.287, 1.333, 3.296], [3.522, 6.548, 9.883], [2.685, 5.316, 7.414], [6.759, 10.212, 9.861], [6.475, 4.36, 5.141], [0.913, 6.25, 1.044], [1.78, 8.567, 7.35], [6.548, 8.941, 4.35], [4.479, 8.704, 0.947], [8.388, 5.347, 1.71], [3.38, 0.155, 3.098], [8.626, 5.868, 9.096], [10.212, 3.472, 8.115], [7.383, 2.197, 1.419], [1.225, 1.713, 3.953], [2.89, 0.893, 0.487], [3.797, 2.168, 5.187], [5.839, 2.521, 7.056], [9.263, 8.863, 8.703], [7.3, 0.055, 7.088], [3.816, 7.882, 3.863], [1.482, 6.514, 5.154], [9.736, 3.618, 0.426], [1.003, 9.217, 4.503], [4.304, 0.213, 7.893], [5.592, 4.911, 8.413], [4.908, 2.137, 9.981], [8.466, 2.464, 5.837], [3.935, 5.039, 4.55]]}}, "structure_relaxed_by_dft": {"cubic_cell_side_angstrom": 10.298, "positions_angstrom": {"Al": [[5.406, 6.154, 2.129], [6.702, 7.193, 10.118], [9.223, 5.179, 6.178], [2.298, 4.089, 1.093], [9.876, 0.962, 0.165]], "N": [[8.388, 7.523, 9.213], [2.676, 9.174, 3.94], [6.907, 5.526, 9.134], [3.875, 10.203, 1.524], [2.995, 6.43, 4.322], [0.386, 7.598, 4.347], [3.16, 8.234, 10.096], [8.067, 4.051, 5.363], [8.199, 3.682, 1.331], [10.291, 2.801, 3.551], [1.268, 5.119, 2.329], [0.686, 8.722, 8.684], [4.425, 1.589, 6.744], [4.526, 7.724, 2.375], [3.751, 3.43, 3.885], [6.097, 2.434, 2.594], [0.227, 0.294, 3.89], [2.075, 2.095, 5.361], [9.989, 2.661, 6.557], [9.073, 5.634, 3.223], [9.582, 2.555, 9.396], [9.577, 5.42, 0.347], [8.024, 1.506, 4.42], [7.389, 1.797, 7.045], [1.91, 6.82, 6.843], [3.666, 2.581, 0.917], [2.191, 5.601, 0.006], [1.602, 3.92, 7.662], [1.316, 0.24, 0.302], [6.43, 1.516, 0.121], [6.022, 10.142, 8.215], [5.591, 5.411, 4.204], [3.823, 0.977, 9.327], [9.436, 4.973, 7.944], [0.647, 7.854, 1.126], [6.081, 8.874, 0.318], [4.048, 5.689, 8.393], [8.73, 1.166, 1.691], [0.675, 4.889, 5.157]], "O": [[6.779, 9.781, 5.677], [8.634, 6.723, 5.75], [5.147, 8.186, 4.797], [3.262, 9.319, 7.462], [8.529, 10.091, 9.716], [1.098, 9.36, 6.111], [7.822, 8.097, 3.771], [5.328, 3.211, 8.737], [4.547, 4.675, 1.77], [4.999, 6.563, 0.265], [5.848, 2.693, 5.146], [3.428, 4.588, 6.076], [2.35, 1.381, 2.827], [5.913, 4.262, 6.823], [0.872, 3.039, 0.904], [4.439, 0.951, 4.182], [7.103, 6.334, 1.51], [8.692, 9.576, 7.314], [6.353, 10.134, 3.267]], "Si": [[4.574, 3.189, 2.394], [6.346, 1.368, 3.915], [9.015, 7.085, 4.226], [1.197, 3.352, 6.086], [1.454, 8.783, 0.018], [0.168, 4.543, 3.461], [9.264, 1.325, 3.282], [3.514, 6.548, 9.852], [2.669, 5.296, 7.419], [6.74, 10.196, 9.838], [6.477, 4.368, 5.125], [0.9, 6.238, 1.028], [1.773, 8.552, 7.338], [6.53, 8.918, 4.34], [4.473, 8.681, 0.95], [8.371, 5.339, 1.711], [3.389, 0.151, 3.094], [8.613, 5.859, 9.076], [10.191, 3.449, 8.108], [7.36, 2.191, 1.415], [1.223, 1.704, 3.941], [2.878, 0.887, 0.487], [3.787, 2.175, 5.184], [5.838, 2.514, 7.011], [9.244, 8.847, 8.682], [7.282, 0.055, 7.074], [3.812, 7.861, 3.873], [1.48, 6.495, 5.156], [9.712, 3.605, 0.435], [1.006, 9.195, 4.49], [4.295, 0.213, 7.875], [5.582, 4.907, 8.396], [4.883, 2.138, 9.956], [8.454, 2.454, 5.818], [3.933, 5.028, 4.545]]}}, "run_times": ["melt and quench on the learned potential PET-MAD-S 1.6 (with VASP's single points, to correct its pressure), 6 runs (98 to 100 atoms): 7,780 to 8,192 s each on 4 vCPUs (AMD EPYC).", "r²SCAN+rVV10 relaxation in VASP, 6 runs (98 to 100 atoms): 182 to 319 s each on 16 vCPUs (AMD EPYC, Intel Xeon).", "r²SCAN response to a field in VASP, 4 runs (98 to 100 atoms): 637 to 1,089 s each on 16 vCPUs (AMD EPYC).", "r²SCAN+rVV10 force constants in VASP, 4 runs (98 to 100 atoms): 307 to 546 s each on 16 vCPUs (AMD EPYC, Intel Xeon).", "r²SCAN+rVV10 elastic constants in VASP, 6 runs (98 to 100 atoms): 488 to 797 s each on 16 vCPUs (AMD EPYC, Intel Xeon).", "HSE06 levels in VASP, 4 runs (98 to 100 atoms): 73 to 151 s each on 16 vCPUs (AMD EPYC, Intel Xeon).", "r²SCAN optical spectrum in VASP, 4 runs (98 to 100 atoms): 421 to 556 s each on 16 vCPUs (AMD EPYC)."]}